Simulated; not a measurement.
{"material": "Pnnm Ti₂Se(100) on P6₃/mcm Hf₅Al₃N(10-11)", "family": "joints between two conductors", "design": {"substrate": "Hf5Al3N", "film": "Ti2Se", "fit": 1}, "method": "One abrupt interface between two stoichiometric slabs in vacuum, at 0 K, with the film strained to the substrate. Indices are on the axes of each space group's standard setting. Each crystal was relaxed beforehand in r²SCAN+rVV10 in VASP. The learned potential PET-MAD ranked its faces and endings, and with D3 chose the arrangement, and but for magnetic metals and some other magnets set the film's thinning and inner displacements and each slab's far face, which DFT holds as they are. r²SCAN+rVV10 in our DFT code (PAW, 480 eV, dipole correction) relaxed up to 6 Å on each side of the interface, and the same atoms of each slab alone, for up to three pairs of endings. The values are those of the pair with the highest work of separation less the cost of its two cuts, which is the potential's less what the bare slabs gain in DFT.", "check_against_measurements": {"summary": "The works were compared with published values for 30 pairs. The 6 pairs of solid elements, whose values rest on estimated surface energies, were 0.27 J/m² off (root mean square), but the 24 of a metal on a carbide, nitride or boride, mostly measured as liquid drops and then raised by 28% (the median by which the solid metals' calculated surface energies exceed their liquids' measured surface tensions), were 1.3 J/m² too high on average, and their differences hardly beat predicting none (1.15 against 1.26 J/m²). The work functions of 41 faces, nearly all of elements, were 0.31 eV off, and 0.11 eV too low on average. Works between other compounds, and the distance, are unchecked. About a fifth of the library was added after this comparison: most of its magnets, ordered alloys and semimetals, every crystal of over 24 atoms, and those with Pr, Nd or a noble gas.", "properties": {"work of separation": {"bar": "missed, with an error in a change of 1.18 J/m², against a bar of 0.45 and 1.44 for predicting no change", "least_change_taken_as_resolved": "1.45 J/m²"}, "contact potential": {"bar": "missed, with an error in a change of 0.41 eV, against a bar of 0.30 and 0.82 for predicting no change", "least_change_taken_as_resolved": "0.45 eV"}}}, "warnings": ["Only those faces of Ti₂Se that have small cells were tried, so it may have one of lower energy.", "Nothing tests how far the two crystals would react in time, or whether this interface could be grown. Other faces, endings or oxygen contents can give very different values."], "caution": "Some of these results are doubtful; see the notes after them.", "substrate": {"formula": "Hf5Al3N", "space_group": "P6_3/mcm", "lattice_lengths_A": [8.031, 8.031, 5.629], "face": "(10-11)", "cells_in_the_ending": 1, "outer_planes_before_relaxing": "HfAl, HfAl at 0.4 Å, HfAl at 0.8 Å, Hf₂N at 1.5 Å", "on_the_relaxed_bare_face": "each element's outermost atom lies at a depth of 0.0 Å for Hf, 0.1 Å for Al and 1.5 Å for N", "bare_work_function_eV": 3.86}, "film": {"formula": "Ti2Se", "space_group": "Pnnm", "lattice_lengths_A": [11.706, 14.487, 3.431], "face": "(100)", "cells_in_the_ending": 1, "outer_planes_before_relaxing": "TiSe, Ti at 0.5 Å, Ti₂ at 1.0 Å, TiSe at 1.3 Å", "on_the_relaxed_bare_face": "each element's outermost atom lies at a depth of 0.0 Å for Se and 0.3 Å for Ti", "note": "The lattice lengths are the unstrained crystal's, and the bare levels the strained film's.", "bare_work_function_eV": 3.84}, "fit": "3 cells of Ti₂Se(100) on 2 of Hf₅Al₃N(10-11), with [001] along [11-2-3], in 143.7 Å² and 216 atoms; the film is strained by +1.1% and −4.7% in the plane and +1.4% along its normal", "values": {"work_of_separation_J_per_m2": 3.06, "shortest_distance_across_A": 2.02, "contact_potential_eV": -0.02}, "standard_errors": {"work_of_separation_J_per_m2": 0.02, "contact_potential_eV": 0.19, "shortest_distance_across_A": 0.02}, "definitions": {"work_of_separation_J_per_m2": "The energy to part the interface into two relaxed slabs, with the film still strained.", "shortest_distance_across_A": "The shortest distance between an atom of the substrate and one of the film.", "contact_potential_eV": "The film's work function less the substrate's, on the bare faces that join.", "standard_errors": "Rough allowances for tied endings, a field in a slab, charge in r²SCAN's bands or a semimetal's gap on the k-mesh. They aren't statistical, and leave out the method's own error."}, "search": ["the learned potential PET-MAD, with D3's dispersion, relaxed 126 placings of 9 pairs of endings, and has a work of separation of 3.37 J/m² for this one", "Hf₅Al₃N ends, before relaxing and in one cell of its face, in HfAl, HfAl at 0.4 Å, HfAl at 0.8 Å, Hf₂N at 1.5 Å", "Ti₂Se ends, before relaxing and in one cell of its face, in TiSe, Ti at 0.5 Å, Ti₂ at 1.0 Å, TiSe at 1.3 Å"], "other_endings": ["in the same DFT with Hf₅Al₃N ending in Hf₂N, HfAl at 0.8 Å, HfAl at 1.2 Å, HfAl at 1.6 Å, which ranks 0.03 J/m² behind: contact potential +0.36 eV and work of separation 3.03 J/m², with a bare work function of 3.48 eV for Hf₅Al₃N and Ti–N nearest across (its joined cell's furthest atom, of Ti, moved 1.59 Å; less sure, for a rearranged joined cell and the start of a reaction or of mixing)", "in the same DFT with Hf₅Al₃N ending in HfAl, Hf₂N at 0.7 Å, HfAl at 1.4 Å, HfAl at 1.8 Å, which ranks 0.28 J/m² behind: contact potential −0.01 eV and work of separation 2.81 J/m², with a bare work function of 3.86 eV for Hf₅Al₃N and Ti–N nearest across (its joined cell's furthest atom, of Ti, moved 0.56 Å)", "another pair of endings ties with the first, in this ranking or in the potential's alone, so its values could have come first"], "bonding": "shortest distance across 2.02 Å (Ti–N, the film's atom first); contacts within 1.17 times their covalent radii and 0.7 Å of both atoms' shortest: Ti–N 0.7 per nm² at 2.02 Å, Ti–Hf 10.4 per nm² at 2.52–3.33 Å, Se–Hf 3.5 per nm² at 2.53–3.41 Å, Se–Al 1.4 per nm² at 2.60–2.78 Å, Ti–Al 14.6 per nm² at 2.61–3.20 Å", "structure": {"cell_A": [[-4.016, 8.947, 0.0], [-12.047, -8.947, 0.0], [0.0, 0.0, 38.4]], "symbols": "Hf N Hf Al Hf Hf Al Hf Al Hf N Hf Al Hf Hf Al Hf Al Hf N Hf Al Hf Hf Al Hf Al Hf N Hf Al Hf Hf Al Hf Al Hf N Hf Al Hf Hf Al Hf Al Hf N Hf Al Hf Hf Al Hf Al Hf N Hf Al Hf Hf Al Hf Al Hf N Hf Al Hf Hf Al Hf Al Hf N Hf Al Hf Hf Al Hf Al Hf N Hf Al Hf Hf Al Hf Al Hf N Hf Al Hf Hf Al Hf Al Hf N Hf Al Hf Hf Al Hf Al Se Se Ti Se Ti Ti Ti Ti Se Ti Ti Se Ti Ti Ti Ti Se Ti Se Se Ti Se Ti Ti Ti Ti Se Ti Ti Se Ti Ti Ti Ti Se Ti Se Se Ti Se Ti Ti Ti Ti Se Ti Ti Se Ti Ti Ti Ti Se Ti Se Se Ti Se Ti Ti Ti Ti Se Ti Ti Se Ti Ti Ti Ti Se Ti Se Se Ti Se Ti Ti Ti Ti Se Ti Ti Se Ti Ti Ti Ti Se Ti Se Se Ti Se Ti Ti Ti Ti Se Ti Ti Se Ti Ti Ti Ti Se Ti", "substrate_atoms": 108, "positions_from_the_learned_potential_A": [[-4.87, 3.51, 7.03], [-4.29, 1.55, 7.0], [-11.33, -0.29, 7.17], [-2.36, 4.63, 7.63], [-3.79, 7.12, 7.45], [-5.96, 0.77, 8.13], [-0.79, 0.75, 7.89], [-11.86, -5.4, 8.17], [-10.42, -3.02, 7.99], [-3.09, 2.01, 9.03], [-12.09, -0.09, 9.12], [-12.99, -2.2, 9.13], [-5.67, 2.92, 9.83], [-4.19, 5.31, 9.66], [-10.23, -1.01, 10.12], [-15.35, -0.96, 10.07], [-12.18, -7.16, 10.49], [-13.67, -4.79, 10.32], [-4.95, 0.21, 11.16], [-12.04, -1.88, 11.19], [-11.14, -3.96, 11.3], [-2.42, 1.15, 11.91], [-3.9, 3.53, 11.91], [-13.86, -2.75, 12.29], [-4.79, 6.2, 12.29], [-4.02, 8.88, 12.65], [-6.41, 2.24, 12.71], [-11.14, -1.53, 13.27], [-12.05, -3.64, 13.38], [-12.95, -5.74, 13.49], [-13.63, -0.63, 14.17], [-4.07, 1.61, 14.03], [-10.24, -4.47, 14.51], [-3.28, 4.34, 14.59], [-4.01, 7.03, 14.79], [-1.63, 0.46, 14.81], [-12.98, -3.3, 15.5], [-12.0, -5.37, 15.54], [-7.14, 1.44, 15.46], [-10.53, -2.33, 16.49], [-11.98, 0.07, 16.57], [-1.75, 2.66, 16.48], [-4.81, 2.81, 16.36], [-4.09, 5.43, 17.29], [-14.49, -1.24, 16.97], [-11.13, -5.07, 17.67], [-12.03, -7.19, 17.6], [-8.95, -0.24, 17.94], [-13.69, -4.28, 18.35], [-12.4, -1.87, 18.72], [-6.14, 1.05, 18.28], [-2.62, 0.16, 19.71], [-3.85, 2.53, 18.88], [-9.78, -2.89, 19.39], [-8.88, -5.43, 7.03], [-12.32, 1.55, 7.0], [-3.3, -0.29, 7.17], [-6.37, -4.32, 7.63], [-7.81, -1.83, 7.45], [-13.99, 0.77, 8.13], [-8.82, 0.75, 7.89], [-7.85, 3.54, 8.17], [-6.41, 5.93, 7.99], [-11.12, 2.01, 9.03], [-4.05, -0.09, 9.12], [-4.96, -2.2, 9.13], [-9.69, -6.03, 9.83], [-8.2, -3.64, 9.66], [-2.2, -1.01, 10.12], [-7.32, -0.96, 10.07], [-8.16, 1.79, 10.49], [-9.66, 4.16, 10.32], [-12.98, 0.21, 11.16], [-4.01, -1.88, 11.19], [-7.13, 4.98, 11.3], [-10.45, 1.15, 11.91], [-7.92, -5.42, 11.91], [-5.82, -2.75, 12.29], [-8.8, -2.75, 12.29], [-8.03, -0.06, 12.65], [-10.43, -6.7, 12.71], [-3.11, -1.53, 13.27], [-8.03, 5.31, 13.38], [-8.94, 3.21, 13.49], [-5.63, -0.71, 14.23], [-12.09, 1.7, 14.12], [-6.22, 4.45, 14.41], [-7.28, -4.55, 14.54], [-8.14, -1.86, 14.91], [-9.71, 0.44, 14.89], [-4.91, -3.35, 15.49], [-8.04, 3.55, 15.52], [-11.1, -7.5, 15.58], [-6.41, 6.61, 16.13], [-3.89, 0.06, 16.54], [-9.84, 2.59, 16.64], [-8.81, -6.25, 16.62], [-8.13, -3.61, 17.13], [-6.3, -1.41, 17.09], [-7.19, 3.81, 17.6], [-8.04, 1.69, 17.5], [-0.97, -0.25, 17.52], [-5.69, -4.12, 18.35], [-3.61, -2.08, 18.56], [-14.3, 0.94, 18.73], [-11.32, 0.66, 19.36], [-8.31, -5.57, 19.31], [-5.47, 5.03, 19.58], [-8.83, -5.63, 31.4], [-2.56, -1.06, 31.07], [-10.63, 2.51, 30.48], [-11.92, -7.02, 30.73], [-13.54, 1.21, 30.02], [-7.41, 3.94, 29.72], [-0.56, -0.16, 29.44], [-3.42, 0.35, 29.26], [-5.85, -4.3, 29.39], [-8.37, -5.43, 28.74], [-11.32, -6.74, 28.09], [-1.68, 1.12, 27.56], [-8.19, 5.39, 27.46], [-9.68, 2.94, 27.4], [-2.79, -1.16, 26.99], [-12.87, 1.51, 26.75], [-7.78, -5.16, 26.22], [-11.87, -8.78, 26.12], [-7.56, 3.87, 25.54], [-10.91, -6.55, 25.42], [-5.84, -4.32, 24.85], [-1.77, -0.68, 24.7], [-4.18, 0.01, 24.16], [-8.79, -5.61, 23.97], [-0.89, 1.47, 23.65], [-14.16, 0.94, 23.51], [-10.39, 2.61, 23.39], [-7.95, 3.65, 22.93], [-2.27, -0.94, 22.13], [-11.89, -8.7, 21.65], [-12.2, 1.9, 21.64], [-6.48, -4.6, 21.54], [-10.78, -6.41, 21.18], [-7.48, 5.62, 21.18], [-8.44, 3.39, 20.29], [-12.99, -6.71, 19.37], [-10.16, -2.65, 31.4], [-3.9, 1.92, 31.07], [-7.96, -3.45, 30.48], [-13.26, -4.03, 30.73], [-10.87, -4.76, 30.02], [-4.74, -2.02, 29.72], [-1.89, 2.82, 29.44], [-4.76, 3.33, 29.26], [-7.19, -1.32, 29.39], [-9.71, -2.44, 28.74], [-12.66, -3.76, 28.09], [-3.02, 4.11, 27.56], [-5.51, -0.57, 27.46], [-7.0, -3.02, 27.4], [-4.13, 1.82, 26.99], [-10.19, -4.45, 26.75], [-9.11, -2.18, 26.22], [-13.21, -5.8, 26.12], [-4.89, -2.09, 25.54], [-12.24, -3.58, 25.43], [-7.2, -1.31, 24.82], [-3.1, 2.29, 24.64], [-5.52, 3.0, 24.2], [-10.12, -2.63, 23.92], [-2.27, 4.49, 23.6], [-11.5, -5.01, 23.49], [-7.7, -3.36, 23.41], [-5.3, -2.28, 22.95], [-3.52, 1.95, 21.99], [-13.25, -5.83, 21.75], [-9.45, -4.19, 21.71], [-7.93, -1.81, 21.44], [-12.17, -3.65, 21.0], [-4.86, -0.21, 21.09], [-5.71, -2.45, 20.33], [-3.08, 4.34, 20.48], [-11.5, 0.33, 31.4], [-5.24, 4.91, 31.07], [-9.3, -0.47, 30.48], [-14.6, -1.05, 30.73], [-12.2, -1.77, 30.02], [-6.08, 0.96, 29.72], [-3.23, 5.8, 29.44], [-6.1, 6.31, 29.26], [-8.53, 1.66, 29.39], [-11.05, 0.54, 28.74], [-13.99, -0.78, 28.09], [-4.36, 7.09, 27.56], [-6.85, 2.41, 27.46], [-8.34, -0.04, 27.4], [-5.47, 4.8, 26.99], [-11.53, -1.47, 26.75], [-10.45, 0.8, 26.22], [-14.55, -2.82, 26.12], [-6.21, 0.89, 25.54], [-13.58, -0.59, 25.43], [-8.52, 1.63, 24.82], [-4.43, 5.28, 24.72], [-6.84, 5.99, 24.21], [-11.47, 0.32, 23.88], [-3.59, 7.49, 23.65], [-12.79, -2.05, 23.51], [-9.07, -0.39, 23.27], [-6.64, 0.71, 22.94], [-4.97, 5.15, 22.21], [-14.54, -2.67, 21.75], [-10.76, -1.24, 21.34], [-9.41, 1.35, 21.41], [-13.4, -0.5, 21.26], [-6.02, 2.72, 21.03], [-7.33, 0.37, 20.4], [-4.11, 7.33, 19.96]], "relaxed_positions_A": [[-4.87, 3.51, 7.03], [-4.29, 1.55, 7.0], [-11.33, -0.29, 7.17], [-2.36, 4.63, 7.63], [-3.79, 7.12, 7.45], [-5.96, 0.77, 8.13], [-0.79, 0.75, 7.89], [-11.86, -5.4, 8.17], [-10.42, -3.02, 7.99], [-3.09, 2.01, 9.03], [-12.09, -0.09, 9.12], [-12.99, -2.2, 9.13], [-5.67, 2.92, 9.83], [-4.19, 5.31, 9.66], [-10.23, -1.01, 10.12], [-15.35, -0.96, 10.07], [-12.18, -7.16, 10.49], [-13.67, -4.79, 10.32], [-4.95, 0.21, 11.16], [-12.04, -1.88, 11.19], [-11.14, -3.96, 11.3], [-2.42, 1.15, 11.91], [-3.9, 3.53, 11.91], [-13.86, -2.75, 12.29], [-4.79, 6.2, 12.29], [-4.02, 8.88, 12.65], [-6.41, 2.24, 12.71], [-11.14, -1.53, 13.27], [-12.05, -3.64, 13.38], [-12.95, -5.74, 13.49], [-13.65, -0.63, 14.18], [-4.07, 1.62, 14.04], [-10.24, -4.47, 14.52], [-3.28, 4.34, 14.56], [-4.03, 7.01, 14.8], [-1.64, 0.45, 14.82], [-12.99, -3.29, 15.48], [-12.02, -5.37, 15.56], [-7.13, 1.48, 15.46], [-10.53, -2.34, 16.51], [-11.99, 0.05, 16.55], [-1.78, 2.7, 16.48], [-4.8, 2.8, 16.38], [-4.12, 5.4, 17.26], [-14.5, -1.26, 17.0], [-11.13, -5.04, 17.67], [-12.05, -7.2, 17.63], [-8.97, -0.23, 17.87], [-13.73, -4.21, 18.35], [-12.43, -1.85, 18.77], [-6.18, 1.05, 18.28], [-2.57, 0.22, 19.76], [-3.89, 2.55, 18.92], [-9.81, -2.85, 19.39], [-8.88, -5.43, 7.03], [-12.32, 1.55, 7.0], [-3.3, -0.29, 7.17], [-6.37, -4.32, 7.63], [-7.81, -1.83, 7.45], [-13.99, 0.77, 8.13], [-8.82, 0.75, 7.89], [-7.85, 3.54, 8.17], [-6.41, 5.93, 7.99], [-11.12, 2.01, 9.03], [-4.05, -0.09, 9.12], [-4.96, -2.2, 9.13], [-9.69, -6.03, 9.83], [-8.2, -3.64, 9.66], [-2.2, -1.01, 10.12], [-7.32, -0.96, 10.07], [-8.16, 1.79, 10.49], [-9.66, 4.16, 10.32], [-12.98, 0.21, 11.16], [-4.01, -1.88, 11.19], [-7.13, 4.98, 11.3], [-10.45, 1.15, 11.91], [-7.92, -5.42, 11.91], [-5.82, -2.75, 12.29], [-8.8, -2.75, 12.29], [-8.03, -0.06, 12.65], [-10.43, -6.7, 12.71], [-3.11, -1.53, 13.27], [-8.03, 5.31, 13.38], [-8.94, 3.21, 13.49], [-5.65, -0.7, 14.26], [-12.08, 1.69, 14.13], [-6.21, 4.45, 14.41], [-7.28, -4.55, 14.56], [-8.17, -1.89, 14.9], [-9.7, 0.45, 14.91], [-4.91, -3.35, 15.48], [-8.03, 3.56, 15.53], [-11.12, -7.48, 15.58], [-6.41, 6.63, 16.14], [-3.87, 0.07, 16.58], [-9.83, 2.62, 16.63], [-8.81, -6.26, 16.63], [-8.14, -3.63, 17.17], [-6.33, -1.39, 17.06], [-7.16, 3.85, 17.58], [-8.06, 1.73, 17.55], [-0.98, -0.24, 17.52], [-5.69, -4.02, 18.32], [-3.54, -2.04, 18.62], [-14.32, 0.96, 18.72], [-11.31, 0.66, 19.36], [-8.39, -5.59, 19.34], [-5.48, 5.12, 19.6], [-8.82, -5.63, 31.49], [-2.56, -1.05, 31.16], [-10.63, 2.52, 30.57], [-11.92, -7.01, 30.82], [-13.54, 1.22, 30.1], [-7.41, 3.95, 29.8], [-0.55, -0.15, 29.53], [-3.41, 0.36, 29.35], [-5.85, -4.3, 29.47], [-8.37, -5.42, 28.82], [-11.31, -6.74, 28.18], [-1.67, 1.13, 27.65], [-8.18, 5.4, 27.55], [-9.67, 2.95, 27.49], [-2.79, -1.15, 27.08], [-12.86, 1.52, 26.84], [-7.77, -5.15, 26.3], [-11.86, -8.77, 26.21], [-7.59, 3.86, 25.63], [-10.91, -6.55, 25.5], [-5.86, -4.31, 24.89], [-1.75, -0.69, 24.76], [-4.16, 0.03, 24.27], [-8.79, -5.61, 24.02], [-0.87, 1.47, 23.69], [-14.15, 0.95, 23.58], [-10.38, 2.64, 23.4], [-7.93, 3.66, 22.99], [-2.23, -0.97, 22.19], [-11.87, -8.7, 21.66], [-12.18, 1.95, 21.66], [-6.48, -4.57, 21.49], [-10.74, -6.39, 21.2], [-7.46, 5.65, 21.26], [-8.41, 3.44, 20.29], [-13.01, -6.61, 19.31], [-10.16, -2.64, 31.49], [-3.9, 1.93, 31.16], [-7.95, -3.44, 30.57], [-13.25, -4.03, 30.82], [-10.86, -4.75, 30.1], [-4.73, -2.01, 29.8], [-1.89, 2.83, 29.53], [-4.75, 3.34, 29.35], [-7.18, -1.31, 29.47], [-9.7, -2.44, 28.82], [-12.65, -3.75, 28.18], [-3.01, 4.12, 27.65], [-5.5, -0.56, 27.55], [-6.99, -3.02, 27.49], [-4.12, 1.83, 27.08], [-10.19, -4.44, 26.84], [-9.11, -2.17, 26.3], [-13.2, -5.79, 26.21], [-4.92, -2.09, 25.63], [-12.24, -3.57, 25.51], [-7.21, -1.32, 24.86], [-3.09, 2.3, 24.73], [-5.51, 3.01, 24.3], [-10.12, -2.62, 23.97], [-2.26, 4.49, 23.64], [-11.5, -5.0, 23.57], [-7.68, -3.34, 23.42], [-5.27, -2.25, 23.02], [-3.53, 1.98, 22.08], [-13.23, -5.83, 21.77], [-9.43, -4.18, 21.73], [-7.9, -1.8, 21.4], [-12.14, -3.64, 21.04], [-4.8, -0.19, 21.16], [-5.65, -2.41, 20.36], [-3.07, 4.31, 20.52], [-11.5, 0.34, 31.49], [-5.23, 4.92, 31.16], [-9.29, -0.46, 30.57], [-14.59, -1.04, 30.82], [-12.2, -1.76, 30.1], [-6.07, 0.97, 29.8], [-3.23, 5.81, 29.53], [-6.09, 6.32, 29.35], [-8.52, 1.67, 29.47], [-11.04, 0.55, 28.82], [-13.99, -0.77, 28.18], [-4.35, 7.1, 27.65], [-6.84, 2.42, 27.55], [-8.33, -0.03, 27.49], [-5.46, 4.81, 27.08], [-11.53, -1.46, 26.84], [-10.45, 0.81, 26.3], [-14.54, -2.81, 26.21], [-6.25, 0.89, 25.63], [-13.58, -0.59, 25.5], [-8.54, 1.64, 24.85], [-4.42, 5.29, 24.78], [-6.85, 5.99, 24.31], [-11.46, 0.33, 23.94], [-3.57, 7.5, 23.68], [-12.77, -2.03, 23.58], [-9.06, -0.38, 23.29], [-6.62, 0.75, 23.01], [-4.94, 5.17, 22.25], [-14.49, -2.68, 21.78], [-10.76, -1.22, 21.37], [-9.36, 1.39, 21.44], [-13.4, -0.48, 21.3], [-6.02, 2.75, 21.08], [-7.26, 0.43, 20.49], [-3.95, 7.37, 19.94]], "largest_force_eV_per_A": 0.067}, "notes_on_the_results": {"warnings": ["The joined cell has rearranged, moving an atom of Al in Hf₅Al₃N by 1.3 Å and an atom of Ti in Ti₂Se by 1.8 Å, and another search could end elsewhere."]}, "run_times": ["structure search with the learned potential PET-MAD and D3 (216 atoms): 1,091 s on 16 vCPUs (AMD EPYC).", "r²SCAN+rVV10 relaxation of a slab in our DFT code, 7 runs (108 to 216 atoms): 277 to 2,163 s each on 16 vCPUs (AMD EPYC, Intel Xeon).", "r²SCAN+rVV10 single point of a slab in our DFT code, 3 runs (216 atoms): 492 to 780 s each on 60 vCPUs (Intel Xeon).", "r²SCAN+rVV10 single point of a slab in our DFT code, 4 runs (108 atoms): 131 to 258 s each on 16 vCPUs (AMD EPYC)."]}